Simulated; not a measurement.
{"series": "O going under C54-TiSi₂(111)", "what_changes": "the coverage", "about": "These values are gathered from the members' own records, and the series may have further members that aren't given here. A pair of members is compared in the methods that have both. The methods disagree on it if two put it in opposite orders, each by more than any stated margin, and it's otherwise too close to tell if one is within that margin. Signs are counted likewise. A percentage is null where the mean size is within the margin. Agreement between methods doesn't show that they're right.", "quantities": [{"quantity": "the shallow state's energy over that on the face, in eV", "methods_and_checks": ["Plane-wave PAW DFT in VASP 6.6.1, with its usual datasets at 450 eV. rev-vdW-DF2 made the structures, from the proposals of the learned potential PET-MAD. RPBE, BEEF-vdW and r²SCAN+rVV10 are single points on those, with all lengths scaled to each one's own lattice. The face is an ideal one, in a small cell with no other defect, and energies are electronic unless they say otherwise. The shallow zone is the first 2 to 3 Å under the face, and the deep one the next as many. The values are for one atom going under, while any others stay on the face. Our check against measurements, mostly quoted ones, had only lone atoms in pure metals, with no halogen and only two on a lattice site. It added the interstitials' zero-point energies. For the deepest H's energy against the enthalpy of solution in the bulk, in 14 cases (H), rev-vdW-DF2 was off by a mean 0.11 eV (24% of their mean size), and by 21% in the changes between them, which met our mark. The first figure is 42% in RPBE, 52% in BEEF-vdW and 23% in r²SCAN+rVV10. For the face's state against the deepest, beside the enthalpy of segregation, in 15 cases (C, S, Si and H), rev-vdW-DF2 was off by a mean 0.29 eV (23% of their mean size), and by 56% in the changes between them, which missed our mark. The first figure is 25% in RPBE, 25% in BEEF-vdW and 30% in r²SCAN+rVV10. Those on a lattice site were off by 0.70 eV (50%) and 0.75 eV (79%), against measurements that we had marked beforehand as weak. For the barriers against measured ones, most of which are of diffusion in the bulk and were set beside the inner hop's, in 15 cases (C, H, N and O), rev-vdW-DF2 was off by a mean 0.24 eV (18% of their mean size), and by 34% in the changes between them, which missed our mark. The first figure is 17% in RPBE, 19% in BEEF-vdW and 19% in r²SCAN+rVV10."], "members": [{"member": "1.5 on each nm²", "rev-vdW-DF2": 1.66, "RPBE": 1.98, "BEEF-vdW": 1.97, "r²SCAN+rVV10": 1.82}, {"member": "4.4 on each nm²", "note": "The shallow state isn't the lowest that was found. A structure with one of the film's atoms moved by over 1.5 Å lies 0.19 eV lower, in rev-vdW-DF2 on the structures' mesh, and such structures weren't sought for themselves.", "rev-vdW-DF2": 1.3, "RPBE": 1.34, "BEEF-vdW": 1.37, "r²SCAN+rVV10": 1.39}, {"member": "10.3 on each nm²", "note": "The state on the face isn't the lowest that was found. A structure with one of the layer's guests under the face lies 0.25 eV lower, in rev-vdW-DF2 on the structures' mesh, and such structures weren't sought for themselves. The shallow state isn't the lowest that was found. A structure with a further guest on another site lies 0.98 eV lower, in rev-vdW-DF2 on the structures' mesh, and such structures weren't sought for themselves.", "rev-vdW-DF2": 0.57, "RPBE": 0.82, "BEEF-vdW": 0.78, "r²SCAN+rVV10": 0.66}], "agreement": {"margin": 0.05, "all methods": {"on_each_member's_sign": {"agree": 3, "disagree": 0}, "on_each_pair's_order": {"agree": 3, "disagree": 0}}, "RPBE against rev-vdW-DF2": {"on_each_member's_sign": {"agree": 3, "disagree": 0}, "on_each_pair's_order": {"agree": 3, "disagree": 0}, "mean_difference": 0.203, "mean_absolute_difference_as_percent_of_the_mean_size": 17.3, "mean_absolute_difference_in_changes_between_members_as_percent_of_their_mean_size": 25.7}, "BEEF-vdW against rev-vdW-DF2": {"on_each_member's_sign": {"agree": 3, "disagree": 0}, "on_each_pair's_order": {"agree": 3, "disagree": 0}, "mean_difference": 0.197, "mean_absolute_difference_as_percent_of_the_mean_size": 16.7, "mean_absolute_difference_in_changes_between_members_as_percent_of_their_mean_size": 22.0}, "r²SCAN+rVV10 against rev-vdW-DF2": {"on_each_member's_sign": {"agree": 3, "disagree": 0}, "on_each_pair's_order": {"agree": 3, "disagree": 0}, "mean_difference": 0.113, "mean_absolute_difference_as_percent_of_the_mean_size": 9.6, "mean_absolute_difference_in_changes_between_members_as_percent_of_their_mean_size": 6.4}}}, {"quantity": "the deep state's energy over that on the face, in eV", "methods_and_checks": ["Plane-wave PAW DFT in VASP 6.6.1, with its usual datasets at 450 eV. rev-vdW-DF2 made the structures, from the proposals of the learned potential PET-MAD. RPBE, BEEF-vdW and r²SCAN+rVV10 are single points on those, with all lengths scaled to each one's own lattice. The face is an ideal one, in a small cell with no other defect, and energies are electronic unless they say otherwise. The shallow zone is the first 2 to 3 Å under the face, and the deep one the next as many. The values are for one atom going under, while any others stay on the face. Our check against measurements, mostly quoted ones, had only lone atoms in pure metals, with no halogen and only two on a lattice site. It added the interstitials' zero-point energies. For the deepest H's energy against the enthalpy of solution in the bulk, in 14 cases (H), rev-vdW-DF2 was off by a mean 0.11 eV (24% of their mean size), and by 21% in the changes between them, which met our mark. The first figure is 42% in RPBE, 52% in BEEF-vdW and 23% in r²SCAN+rVV10. For the face's state against the deepest, beside the enthalpy of segregation, in 15 cases (C, S, Si and H), rev-vdW-DF2 was off by a mean 0.29 eV (23% of their mean size), and by 56% in the changes between them, which missed our mark. The first figure is 25% in RPBE, 25% in BEEF-vdW and 30% in r²SCAN+rVV10. Those on a lattice site were off by 0.70 eV (50%) and 0.75 eV (79%), against measurements that we had marked beforehand as weak. For the barriers against measured ones, most of which are of diffusion in the bulk and were set beside the inner hop's, in 15 cases (C, H, N and O), rev-vdW-DF2 was off by a mean 0.24 eV (18% of their mean size), and by 34% in the changes between them, which missed our mark. The first figure is 17% in RPBE, 19% in BEEF-vdW and 19% in r²SCAN+rVV10."], "members": [{"member": "1.5 on each nm²", "rev-vdW-DF2": 1.81, "RPBE": 2.09, "BEEF-vdW": 2.08, "r²SCAN+rVV10": 1.93}, {"member": "4.4 on each nm²", "note": "The shallow state isn't the lowest that was found. A structure with one of the film's atoms moved by over 1.5 Å lies 0.19 eV lower, in rev-vdW-DF2 on the structures' mesh, and such structures weren't sought for themselves.", "rev-vdW-DF2": 2.14, "RPBE": 2.21, "BEEF-vdW": 2.29, "r²SCAN+rVV10": 2.28}, {"member": "10.3 on each nm²", "note": "The state on the face isn't the lowest that was found. A structure with one of the layer's guests under the face lies 0.25 eV lower, in rev-vdW-DF2 on the structures' mesh, and such structures weren't sought for themselves. The shallow state isn't the lowest that was found. A structure with a further guest on another site lies 0.98 eV lower, in rev-vdW-DF2 on the structures' mesh, and such structures weren't sought for themselves.", "rev-vdW-DF2": 2.19, "RPBE": 2.39, "BEEF-vdW": 2.45, "r²SCAN+rVV10": 2.34}], "agreement": {"margin": 0.05, "all methods": {"on_each_member's_sign": {"agree": 3, "disagree": 0}, "on_each_pair's_order": {"agree": 2, "disagree": 0, "too_close_to_tell": 1}}, "RPBE against rev-vdW-DF2": {"on_each_member's_sign": {"agree": 3, "disagree": 0}, "on_each_pair's_order": {"agree": 2, "disagree": 0, "too_close_to_tell": 1}, "mean_difference": 0.183, "mean_absolute_difference_as_percent_of_the_mean_size": 9.0, "mean_absolute_difference_in_changes_between_members_as_percent_of_their_mean_size": 55.3}, "BEEF-vdW against rev-vdW-DF2": {"on_each_member's_sign": {"agree": 3, "disagree": 0}, "on_each_pair's_order": {"agree": 2, "disagree": 0, "too_close_to_tell": 1}, "mean_difference": 0.227, "mean_absolute_difference_as_percent_of_the_mean_size": 11.1, "mean_absolute_difference_in_changes_between_members_as_percent_of_their_mean_size": 31.6}, "r²SCAN+rVV10 against rev-vdW-DF2": {"on_each_member's_sign": {"agree": 3, "disagree": 0}, "on_each_pair's_order": {"agree": 2, "disagree": 0, "too_close_to_tell": 1}, "mean_difference": 0.137, "mean_absolute_difference_as_percent_of_the_mean_size": 6.7, "mean_absolute_difference_in_changes_between_members_as_percent_of_their_mean_size": 7.9}}}, {"quantity": "the barrier from the face to the shallow state, in eV"}, {"quantity": "the barrier from the shallow state to the deep state, in eV", "methods_and_checks": ["Plane-wave PAW DFT in VASP 6.6.1, with its usual datasets at 450 eV. rev-vdW-DF2 made the structures, from the proposals of the learned potential PET-MAD. RPBE, BEEF-vdW and r²SCAN+rVV10 are single points on those, with all lengths scaled to each one's own lattice. The face is an ideal one, in a small cell with no other defect, and energies are electronic unless they say otherwise. The shallow zone is the first 2 to 3 Å under the face, and the deep one the next as many. The values are for one atom going under, while any others stay on the face. Our check against measurements, mostly quoted ones, had only lone atoms in pure metals, with no halogen and only two on a lattice site. It added the interstitials' zero-point energies. For the deepest H's energy against the enthalpy of solution in the bulk, in 14 cases (H), rev-vdW-DF2 was off by a mean 0.11 eV (24% of their mean size), and by 21% in the changes between them, which met our mark. The first figure is 42% in RPBE, 52% in BEEF-vdW and 23% in r²SCAN+rVV10. For the face's state against the deepest, beside the enthalpy of segregation, in 15 cases (C, S, Si and H), rev-vdW-DF2 was off by a mean 0.29 eV (23% of their mean size), and by 56% in the changes between them, which missed our mark. The first figure is 25% in RPBE, 25% in BEEF-vdW and 30% in r²SCAN+rVV10. Those on a lattice site were off by 0.70 eV (50%) and 0.75 eV (79%), against measurements that we had marked beforehand as weak. For the barriers against measured ones, most of which are of diffusion in the bulk and were set beside the inner hop's, in 15 cases (C, H, N and O), rev-vdW-DF2 was off by a mean 0.24 eV (18% of their mean size), and by 34% in the changes between them, which missed our mark. The first figure is 17% in RPBE, 19% in BEEF-vdW and 19% in r²SCAN+rVV10."], "members": [{"member": "1.5 on each nm²", "rev-vdW-DF2": 0.63, "RPBE": 0.57, "BEEF-vdW": 0.6, "r²SCAN+rVV10": 0.64}, {"member": "10.3 on each nm²", "note": "The state on the face isn't the lowest that was found. A structure with one of the layer's guests under the face lies 0.25 eV lower, in rev-vdW-DF2 on the structures' mesh, and such structures weren't sought for themselves. The shallow state isn't the lowest that was found. A structure with a further guest on another site lies 0.98 eV lower, in rev-vdW-DF2 on the structures' mesh, and such structures weren't sought for themselves.", "rev-vdW-DF2": 1.92, "RPBE": 1.97, "BEEF-vdW": 2.01, "r²SCAN+rVV10": 2.1}], "agreement": {"margin": 0.05, "all methods": {"on_each_member's_sign": {"agree": 2, "disagree": 0}, "on_each_pair's_order": {"agree": 1, "disagree": 0}}, "RPBE against rev-vdW-DF2": {"on_each_member's_sign": {"agree": 2, "disagree": 0}, "on_each_pair's_order": {"agree": 1, "disagree": 0}, "mean_difference": -0.005, "mean_absolute_difference_as_percent_of_the_mean_size": 4.3, "mean_absolute_difference_in_changes_between_members_as_percent_of_their_mean_size": 8.5}, "BEEF-vdW against rev-vdW-DF2": {"on_each_member's_sign": {"agree": 2, "disagree": 0}, "on_each_pair's_order": {"agree": 1, "disagree": 0}, "mean_difference": 0.03, "mean_absolute_difference_as_percent_of_the_mean_size": 4.7, "mean_absolute_difference_in_changes_between_members_as_percent_of_their_mean_size": 9.3}, "r²SCAN+rVV10 against rev-vdW-DF2": {"on_each_member's_sign": {"agree": 2, "disagree": 0}, "on_each_pair's_order": {"agree": 1, "disagree": 0}, "mean_difference": 0.095, "mean_absolute_difference_as_percent_of_the_mean_size": 7.5, "mean_absolute_difference_in_changes_between_members_as_percent_of_their_mean_size": 13.2}}}]}